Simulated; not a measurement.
{"formula": "KDyS2", "space_group": "R-3m", "property": "point defect", "of": {"defect": "Mg on Dy's site"}, "method": {"name": "HSE06 supercell at one k-point, with the atoms held where r²SCAN+rVV10 left them after a search in PBEsol, and corrected for its size", "program": "VASP 6.6.1, with our DFT code for the band gap and the permittivities, and pydefect 0.10.1 for the correction", "known_error": "Only two deep acceptors' levels were checked, which were 0.06 and 0.13 eV deeper than measured; it binds localised holes less deeply than our study in r²SCAN, by up to 2 eV in the widest gaps."}, "notes": ["Charges from +1 to −1 were calculated, in a supercell of 48 atoms whose images lie 11.1 Å apart. There, at one mean-value k-point, away from Γ, VASP relaxed nine defect structures with PBEsol, and then, with r²SCAN+rVV10, the best at each charge that the defect held. A relaxation stops, often at its first step in the second functional, once it is predicted to gain under 4 meV more in the first or 8 meV in the second, and that gain is counted. One that runs out of steps may have up to 50 meV left. The size correction (after Kumagai and Oba) uses a static permittivity of 6.9 to 13.2 by axis.", "This Mg has no valence electron left to give once the defect's charge is −1, so at +1 the further holes are on the host's atoms. Only the nearest neighbours are listed, so longer bonds may be left out.", "The remaining notes are on the crystal's structure and ground state.", "Dy is calculated as trivalent, with its 4f electrons held in the core, so their moment and levels are left out. Its PAW file is pslibrary's, regenerated with an added f projector that was set by agreement with VASP.", "The gap in r²SCAN+rVV10 is usually too narrow, but the 4f levels that are left out, above all Pr's and Tb's, can really lie inside a wide gap, and make the real one narrower still."], "caution": "Some of these results are doubtful; see the notes after them.", "structure": {"cell": {"a": 4.016, "c": 21.791}, "sites": [["K", "3a", 0, 0, 0], ["Dy", "3b", 0, 0, 0.5], ["S", "6c", 0, 0, 0.2347]], "relaxed_in": "r²SCAN+rVV10", "starting_structure": "a measured one from the Crystallography Open Database"}, "values": {"host_band_gap_eV": 3.22, "stable_charges": null, "transition_levels": [{"charges": "+1/-1", "above_valence_band_eV": null, "below_conduction_band_eV": null}]}, "ground_state": {"method": "r²SCAN+rVV10", "program": "our DFT code", "energy_above_hull_meV_per_atom": 0, "magnetic_order_without_4f_moments": "none"}, "notes_on_the_results": {"notes": ["VASP then ran HSE06 on three of the defect's structures and on the perfect cell, with the atoms held. Those are the states that were stable in r²SCAN or might become so, and the hybrid hasn't tested any other charge. The valence-band top is the perfect cell's highest level, moved by r²SCAN's step from its k-point to the true top, and the gap of 3.2 eV is HSE06's by our DFT code. The 4f electrons of Dy are held in the core, so any band edge, level or trapping that they would bring is left out.", "As the Fermi level rises through the gap, the defect's charge seems to go from +1 to −1. (+1/−1) isn't settled: at a charge of 0, the study in r²SCAN, with self-interaction taken out, traps its hole, and the hybrid binds it less than that study does, and by under 0.6 eV if at all, on a structure from that study. Whatever that state's energy, the charges +1 and −1 cross 0.59 eV above the valence-band top and 2.62 eV below the conduction-band bottom, so the acceptor level is at least that deep. The charge of +1 may not be stable at all, since the state at a charge of 0 may lie lower.", "Counting from the valence-band top, the study from r²SCAN+rVV10's energies, in the same gap, has (+1/0) unsettled at 0.22 eV; (0/−1) at 0.59 eV. That study's energy at a charge of 0 isn't plain r²SCAN's, whose self-interaction tends to spread a carrier. The trapped hole's energy is taken from its orbital, as calculated in the same structure without that carrier.", "At a charge of −1, it has 6 S at 2.71 to 2.74 Å, where Dy had 6 S at 2.75 Å. At a charge of +1, it has 6 S at 2.47 to 2.80 Å, where Dy had 6 S at 2.75 Å, and lies 0.5 Å off the site, and 2 S atoms have moved 0.8 Å towards the defect's site, and two S have formed a bond of 2.16 Å.", "With self-interaction taken out, the study in r²SCAN traps a hole 0.59 eV from the valence-band top, at a charge of 0. Methods can differ by half an eV or more on such a carrier, even on one structure.", "These further numbers aren't settled. A state at a charge of 0 isn't counted, since a carrier is bound less than in r²SCAN with its self-interaction taken out. If it is counted, then by HSE06's own states, at +1, 0 and −1, the metastable (0/−1) lies 0.28 eV above the valence-band top.", "HSE06 often makes so wide a gap too narrow, by a few tenths of an eV or, in the widest, by over 2 eV, so levels may lie further from one edge or both than is given, and one just inside the true gap may be missed.", "The remaining notes are on the crystal's structure and ground state.", "Learned potentials relaxed some other structures of this formula and put them higher, and DFT didn't calculate them, so one may still be lower."]}, "run_times": {"this_property": ["Our DFT code, r²SCAN single point, 2 runs (4 atoms): 6 s (108 k-points) and 8 s (400 k-points) on 4 vCPUs (AMD EPYC).", "Our DFT code, r²SCAN single point with band energies, 3 runs (4 atoms): from 6 s (108 k-points, bands at 8 k-points) to 8 s (108 k-points, bands at 68 k-points) on 4 vCPUs (AMD EPYC), summing to 20 s.", "Our DFT code, HSE06 single point (4 atoms, 108 k-points): 11 s on 16 vCPUs (AMD EPYC).", "Our DFT code, r²SCAN DFPT Γ-point phonons, permittivity and Born charges with their ground state (4 atoms, 108 k-points, 256-point k-mesh for the field's response in a reduced basis, 400-point k-mesh for the sum of the electric susceptibility): 2.8 min on 4 vCPUs (AMD EPYC).", "pydefect, finite-size charge corrections, 14 runs: 2 to 4 s each on 4 vCPUs (AMD EPYC), summing to 32 s.", "Its runs, timed or not, include those on the perfect crystal, and the semilocal search for the defect's structures."]}}